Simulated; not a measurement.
{"formula": "CsRb2SbSe4", "space_group": "I-4", "property": "relaxed structure and formation energy", "method": {"name": "r²SCAN+rVV10", "program": "dft"}, "notes": ["A learned potential took the relaxation's first steps, and DFT finished it. No distortion of lower symmetry was looked for, except any that an order of spins or orbitals brings, so the crystal may be unstable against one.", "The values with spin–orbit coupling rest on a further run, with no atom moved. All the others leave it out.", "The hull is built from a list of measured and predicted phases of these elements, in the same method. Most of those were relaxed by a learned potential and then loosely by DFT, which in a few left the potential's cell as it was.", "A label such as Rb1 counts that element's sites, in the structure's order.", "Our list of phases has no other structure of this formula, so none was compared.", "The gap in r²SCAN+rVV10 is typically 20 to 30% too narrow, by our tests."], "structure": {"cell": {"a": 8.912, "c": 8.427}, "sites": [["Cs", "2a", 0, 0, 0], ["Rb", "2b", 0, 0, 0.5], ["Rb", "2c", 0, 0.5, 0.25], ["Sb", "2d", 0, 0.5, 0.75], ["Se", "8g", 0.1551, 0.3281, 0.586]], "relaxed_in": "r²SCAN+rVV10", "before_relaxation": {"source": "a calculated one from the Alexandria database", "space_group": "I-4", "cell": {"a": 9.062, "c": 8.736}, "sites": [["Cs", "2a", 0, 0, 0], ["Rb", "2b", 0, 0, 0.5], ["Rb", "2c", 0, 0.5, 0.25], ["Sb", "2d", 0, 0.5, 0.75], ["Se", "8g", 0.1534, 0.3311, 0.5861]]}}, "values": {"formation_energy_eV_per_atom": -0.944, "energy_above_hull_meV_per_atom": 106, "cohesive_energy_eV_per_atom": 2.95, "band_gap_eV": 1.98, "gap_is_direct": true, "least_direct_gap_eV": 1.98, "density_g_per_cm3": 3.68, "volume_Å3_per_atom": 41.84, "magnetic_order": "none", "formation_energy_with_spin_orbit_eV_per_atom": -0.942, "band_gap_with_spin_orbit_eV": 1.93, "least_direct_gap_with_spin_orbit_eV": 1.93, "dimensions_of_bonding": 3, "is_polar": false, "nearest_neighbours_Å": {"Sb–Se": 2.48, "Rb–Se": 3.31, "Cs–Se": 3.51}, "neighbours": {"Cs": "4 Se at 3.51 Å [CsSe₄, with angles of 92 and 156°]", "Rb1": "4 Se at 3.31 Å [RbSe₄, with angles of 93 and 155°]", "Rb2": "4 Se at 3.50 Å [RbSe₄, with angles of 72 and 131°]", "Sb": "4 Se at 2.48 Å [SbSe₄ tetrahedron]", "Se": "1 Sb at 2.48 Å, 2 Rb at 3.31 and 3.50 Å and 1 Cs at 3.51 Å"}, "lowest_mixture_of_other_formulas": [{"formula": "Rb3SbSe4", "space_group": "Pnma", "share_of_atoms": 0.667, "formation_energy_eV_per_atom": -1.032, "structure_is_from": "the Materials Project"}, {"formula": "Cs3SbSe4", "space_group": "Pnma", "share_of_atoms": 0.333, "formation_energy_eV_per_atom": -1.086, "structure_is_from": "the Materials Project"}], "energy_above_that_mixture_meV_per_atom": 106}, "notes_on_the_results": {"notes": ["The formation energy is relative to bcc Cs, bcc Rb, rhombohedral Sb and trigonal Se.", "No moments survive from a start with parallel spins.", "The band gap is direct, at the zone-boundary point k = (1, 0, 0). Here k is in the reciprocal axes of the conventional cell."], "on_the_method": {"known_error": "On compounds with a large volume per atom in our tests, it missed measured formation enthalpies by 0.06 eV per atom and volumes by 1.7% on average. Its competing phases and elements may have used any of our builds. Put on one zero, their energies agreed within 0.13 meV per atom in nine of ten, but about one magnetic run in fifty ended in another state."}}, "run_times": {"relaxation_and_ground_state": ["The learned potential PET-MAD, first guess at the structure, which DFT may not use (8 atoms): 10 s on 4 vCPUs (Intel Xeon).", "r²SCAN+rVV10 single point, 2 runs (8 atoms, 3×3×3 k-mesh): 13 s and 21 s (spin-polarised) on 4 vCPUs (Intel Xeon).", "r²SCAN+rVV10 relaxation (8 atoms, 3×3×3 k-mesh, 6 steps): 23 s on 4 vCPUs (Intel Xeon).", "r²SCAN+rVV10 relaxation (8 atoms, 108 k-points, 2 steps): 7 s on 16 vCPUs (Intel Xeon).", "r²SCAN+rVV10 single point with band energies, 2 runs (8 atoms, 3×3×3 k-mesh): 15 s (bands at 8 k-points) and 26 s (bands at 44 k-points) on 4 vCPUs (Intel Xeon).", "r²SCAN+rVV10+SOC single point with band energies (8 atoms, 3×3×3 k-mesh, bands at 7 k-points): 10 s on 16 vCPUs (Intel Xeon).", "Together these used 12 vCPU-minutes."]}}